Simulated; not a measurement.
{"formula": "GdRu2SiP", "space_group": "I4mm", "property": "Mössbauer parameters", "of": {"nucleus": "155Gd"}, "method": {"name": "r²SCAN", "program": "dft", "known_error": "In our tests its isomer shifts missed 17 measured ones by 0.02 mm/s on average, of a range of 0.7."}, "notes": ["The parameters are for atoms at rest. Velocities are for the γ ray of 86.5 keV. The coupling is eQVzz, for the ground level's tabulated quadrupole moment Q of +1270 mb (Stone, IAEA, INDC(NDS)-0833, 2021).", "The isomer shift is against a source in SmPd₃, from the density at the nucleus by a straight line that is fitted to the measured shifts of 17 sites. Thirteen of those sites are in closely related silicides, and none is in an oxide. In our tests on three metals, Vzz was 0.4 to 1.6 times the measured one.", "Spin–orbit coupling is left out, which can move the gradients at and beside Gd. In our tests it moved some heavy elements' by next to nothing, and Bi's in Bi₂Se₃ by over half.", "The gradients are those of the magnetic state, whose order, uneven filling of the orbitals or slight distortion can give a site a gradient or an asymmetry that the structure's symmetry forbids.", "The remaining notes are on the crystal's structure and ground state.", "r²SCAN can choose the wrong magnetic order in a metal."], "structure": {"cell": {"a": 4.104, "c": 9.613}, "sites": [["Gd", "2a", 0, 0, 0], ["Ru", "4b", 0, 0.5, 0.2457], ["Si", "2a", 0, 0, 0.3695], ["P", "2a", 0, 0, 0.6296]], "relaxed_in": "r²SCAN", "starting_structure": "a calculated one from the Open Quantum Materials Database"}, "values": {"sites": {"Gd": {"isomer_shift_mm_per_s": 0.49, "quadrupole_coupling_mm_per_s": -6.15, "Vzz_1e21_V_per_m2": -14.0, "asymmetry": 0.01, "Vzz_axis": "along c"}}}, "ground_state": {"method": "r²SCAN", "program": "dft", "energy_above_hull_meV_per_atom": 0, "magnetic_order": "antiferromagnetic"}, "notes_on_the_results": {"notes": ["No hyperfine field is given, since in our tests at Eu and Gd its contact part was 3 to 8 times the whole measured field."]}, "run_times": {"this_property": ["r²SCAN single point with electric field gradients, 2 runs (10 atoms, spin-polarised): 98 s (1,152 k-points) and 3.1 min (2,800 k-points) on 16 vCPUs (AMD EPYC)."]}}